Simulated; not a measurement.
{"formula": "MgGaF5", "space_group": "C222_1", "property": "point defect", "of": {"defect": "interstitial H"}, "method": {"name": "r²SCAN supercell at one k-point, searched from several starting structures in PBEsol, relaxed in VASP, given its energies by single points in our DFT code, corrected for its size, and set against HSE06's band edges", "program": "VASP 6.6.1 for the supercells' structures, with our DFT code for their energies, our DFT code for the band edges and the permittivity, and pydefect 0.10.1 for the correction", "known_error": "Hydrogen's levels were 0.07 eV from measured ones on average in eight semiconductors, though in wide gaps it came out deep where a shallow state is also seen; formation energies were 0.5 eV off for Schottky and Frenkel pairs, nearly all in halides, and a like calculation of neutral oxygen vacancies was 0.8 eV off. All those tests but the oxygen vacancies' had VASP's energies for the supercells, and not our DFT code's. The cells weren't relaxed again in our DFT code, which would usually change the energies only slightly."}, "notes": ["Charges from +1 to −1 were calculated, in a supercell of 84 atoms whose images lie 10.0 Å apart. There, at one mean-value k-point, away from Γ, VASP relaxed eleven defect structures with PBEsol, and then, with r²SCAN, the best at each charge that the defect held. A relaxation stops, often at its first step in the second functional, once it is predicted to gain under 4 meV more in the first or 8 meV in the second, and that gain is counted. One that runs out of steps may have up to 50 meV left. The size correction (after Kumagai and Oba) uses a static permittivity of 5.5 to 6.5 by axis.", "Only its likeliest places were calculated, so a lower one may have been missed. Only the nearest neighbours are listed, so longer bonds may be left out. HSE06 often makes so wide a gap too narrow, by a few tenths of an eV or, in the widest, by over 2 eV, so levels may lie further from one edge or both than is given, and one just inside the true gap may be missed. The edges' error also passes into the formation energies of charged states, and of those with a shallow or localised carrier.", "The remaining notes are on the crystal's structure and ground state.", "The gap of a halide in r²SCAN is typically 25 to 35% too narrow, by our tests."], "values": {"host_band_gap_eV": 8.34, "stable_charges": [1, -1], "transition_levels": [{"charges": "+1/-1", "above_valence_band_eV": 6.56, "below_conduction_band_eV": 1.78}], "formation_energy_with_fermi_level_at_valence_band_top_eV": {"+1": -3.68, "0": 3.6, "-1": 9.44}, "formation_energy_with_fermi_level_in_mid_gap_eV": 0.49, "growth_for_these_energies": {"favours_the_defect": "most", "chemical_potentials_from_elements_at_0_K_eV": {"H": -0.71}, "in_equilibrium_with": ["H₂ gas at 1000 K and 1 bar"]}}, "structure": {"cell": {"a": 4.744, "b": 14.141, "c": 4.575}, "sites": [["Mg", "4b", 0, 0.1887, 0.25], ["Ga", "4b", 0, 0.4083, 0.25], ["F", "4a", 0.6626, 0, 0], ["F", "8c", 0.1716, 0.3026, 0.0338], ["F", "8c", 0.1953, 0.1018, 0.9973]], "relaxed_in": "r²SCAN", "starting_structure": "a calculated one, made by putting other elements into a structure from the Materials Project or the Crystallography Open Database and relaxing it with the learned potential PET-OMat"}, "ground_state": {"method": "r²SCAN", "program": "our DFT code", "energy_above_hull_meV_per_atom": 17, "magnetic_order": "none"}, "notes_on_the_results": {"notes": ["Aligned by the mean electrostatic potential, HSE06's valence-band top lies 1.14 eV below r²SCAN's, and its conduction-band bottom 0.41 eV above r²SCAN's, whose gap is 6.79 eV with the supercell's settings. Unless it is said below, a deep level stays put while those edges move, so its depth changes by that edge's shift.", "The formation energies and levels are from single points in our DFT code with r²SCAN, at the same k-point, on the structures that VASP relaxed: the perfect cell's and the defect's at charges of +1, 0 and −1. The elements' energies are our DFT code's too, as the chemical potentials are. The structures, the spins and the orbitals that decide which states count are VASP's. So are r²SCAN's own gap and band edges above.", "The level (+1/−1) takes more than one electron at once (negative U), and there the charge 0 lies 0.72 eV higher.", "At a charge of +1, it has 1 F at 1.07 Å. At a charge of −1, it has 1 Ga at 1.54 Å, and one F atom has moved 1.1 Å away from it.", "H₂ is taken as no richer than at 1000 K and 1 bar, and all else is at 0 K. Steam and hydrogen's other gaseous compounds are counted only as solids at 0 K, so in a crystal that hydrogen reduces easily the true formation energy is higher. With the Fermi level less than 3.68 eV above the valence-band top its energy is below zero, so it would form until it had pushed the Fermi level back."]}, "run_times": {"this_property": ["Our DFT code, r²SCAN single point (14 atoms, 75 k-points): 11 s on 4 vCPUs (Intel Xeon).", "Our DFT code, HSE06 single point (14 atoms, 36 k-points): 16 s on 16 vCPUs (AMD EPYC).", "Our DFT code, r²SCAN single point with band energies (14 atoms, 144 k-points, bands at 4 k-points): 12 s on 4 vCPUs (AMD EPYC).", "Our DFT code, r²SCAN DFPT Γ-point phonons, permittivity and Born charges with their ground state (14 atoms, 75 k-points, further k-points of its own for the field's response): 27 s on 16 vCPUs (AMD EPYC).", "pydefect, finite-size charge corrections, 11 runs: 2 to 3 s each on 4 vCPUs (AMD EPYC), summing to 26 s.", "Our DFT code, r²SCAN single point, 4 runs (1 k-point): from 22 s (84 atoms) to 49 s (85 atoms, spin-polarised) on 4 vCPUs (Intel Xeon), summing to 2.0 min.", "Its runs, timed or not, include those on the perfect crystal, and any on an element, but not those behind its hull of competing phases."]}}